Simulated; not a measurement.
{"formula": "Mg2Si", "space_group": "Fm-3m", "property": "the elastic constants, and the bulk, shear and Young's moduli, in a hybrid", "method": {"name": "small strains in a hybrid, starting from the crystal as relaxed in r²SCAN0", "program": "dft", "run_in": "r²SCAN0", "as_run": ["The DFT code strained the relaxed crystal in r²SCAN0. Its stresses are corrected for a coarse k-mesh by runs of r²SCAN."], "in_general": "The crystal is strained slightly along each independent direction, in the hybrid that relaxed it and its own magnetic order. Each cell's atoms are relaxed on a coarse k-mesh, and r²SCAN's change of stress on a fine one corrects for that, except in a magnetic or correlated insulator, or where a strain nearly closes r²SCAN's gap. The moduli are Hill's means at 0 K. The DFT code relaxes the crystal and each strained cell's atoms, and gives the stresses. Our own scripts combine them and fit the constants."}, "notes": ["The DFT code strained the relaxed crystal in r²SCAN0. Its stresses are corrected for a coarse k-mesh by runs of r²SCAN."], "structure": {"cell": {"a": 6.324}, "sites": [["Mg", "8c", 0.25, 0.25, 0.25], ["Si", "4a", 0, 0, 0]], "relaxed_in": "r²SCAN0", "starting_structure": "a measured one from the Crystallography Open Database"}, "values": {"bulk_modulus_in_GPa": 60, "shear_modulus_in_GPa": 53, "Young's_modulus_in_GPa": 124}, "notes_on_the_results": {"notes": ["Elastic constants in GPa (atoms relaxed under strains of about 1%): C₁₁ = 134, C₁₂ = 23.4, C₄₄ = 52.3.", "A polycrystal, by Hill's mean: bulk modulus 60.1 GPa, shear modulus 53.4 GPa, Young's modulus 124 GPa, Poisson's ratio 0.16.", "Held at the hybrid's lattice and not its own, and with its atoms relaxed, r²SCAN gives a bulk modulus of 59.8 GPa and a shear modulus of 51.9 GPa."]}, "run_times": {"this_calculation": ["r²SCAN relaxation in a fixed cell for the elastic constants (3 atoms, 17×17×17 k-mesh, 1 step): 6 s on 4 vCPUs (AMD EPYC).", "r²SCAN relaxation in a fixed cell for the elastic constants, 2 runs (3 atoms, 17×17×17 k-mesh, 3 steps): 12 to 19 s each on 16 vCPUs.", "r²SCAN0 relaxation in a fixed cell for the elastic constants, 2 runs (3 atoms, 5×5×5 k-mesh, 3 steps): 18 to 64 s each on 16 vCPUs.", "r²SCAN single point for the elastic constants, 4 runs (3 atoms): from 1 s (5×5×5 k-mesh) to 9 s (17×17×17 k-mesh) on 4 vCPUs (AMD EPYC), summing to 20 s.", "Together these used 32 vCPU-minutes."]}}